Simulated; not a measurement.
{"formula": "La4AgIn", "space_group": "P4/mmm", "property": "plasma frequency and Fermi velocity", "method": {"name": "r²SCAN", "program": "The DFT code and BoltzTraP2 26.3.1", "known_error": "In our tests on 28 metals, its plasma frequencies missed the measured ones by 13% in the median and were mostly too high, most of all in the magnets Fe and FeSn, at 1.7 and 2.6 times the measured."}, "notes": ["BoltzTraP2 interpolated the bands from 900 irreducible k-points. The sums over the Fermi surface are at 300 K, without spin–orbit coupling. The plasma frequency is Drude's, unscreened. All electrons are taken to have one mean free path λ, which isn't calculated. Correlations that make electrons heavier are left out.", "These are the figures of the magnetic order that is given, and can change much with that order.", "The remaining notes are on the crystal's structure and ground state.", "r²SCAN can give a metal moments that are too large, or that the real one lacks, and can choose the wrong order."], "caution": "The crystal's structure or ground state is in some doubt; see the notes after the results.", "structure": {"cell": {"a": 3.918, "c": 12.801}, "sites": [["La", "2g", 0, 0, 0.3472], ["La", "2h", 0.5, 0.5, 0.1428], ["Ag", "1a", 0, 0, 0], ["In", "1d", 0.5, 0.5, 0.5]], "relaxed_in": "r²SCAN", "starting_structure": "a calculated one from the Alexandria database"}, "values": {"plasma_frequency_eV": 2.84, "rms_fermi_velocity_1e5_m_per_s": 3.57, "resistivity_times_mean_free_path_1e-16_ohm_m2": 23.6, "lowest_plasma_frequency_eV": 1.15, "highest_plasma_frequency_eV": 3.38, "resistivity_times_mean_free_path_along_best_axis_1e-16_ohm_m2": 17.0, "resistivity_times_mean_free_path_along_worst_axis_1e-16_ohm_m2": 107}, "ground_state": {"method": "r²SCAN", "program": "dft", "energy_above_hull_meV_per_atom": 49, "magnetic_order": "antiferromagnetic", "kind_of_order_is_decided_in_this_method": false}, "notes_on_the_results": {"notes": ["The plasma frequency is 3.38 eV in the ab plane and 1.15 along c, with a root mean square of 2.84. On their own k-mesh, these sums have 0.79 states per eV and atom at the Fermi level.", "The resistivity times λ is 17.0 × 10⁻¹⁶ Ω m² in the ab plane and 107 along c, with a harmonic mean of 23.6.", "The remaining notes are on the crystal's structure and ground state.", "The magnetic order is undecided, since the lowest states are too close to rank with confidence."]}, "run_times": {"this_property": ["r²SCAN single point with band energies, 10 runs (12 atoms, 256 k-points, spin-polarised): from 25 s (bands at 77 k-points) to 1.8 min (bands at 420 k-points) on 16 vCPUs, summing to 11 min.", "BoltzTraP2, band interpolation and Boltzmann transport, 5 runs (12 atoms): from 4 s (20 bands, 36 irreducible k-points) to 11 s (22 bands, 900 irreducible k-points) on 4 vCPUs (AMD EPYC), summing to 29 s.", "Together these used 3.0 vCPU-hours."]}}